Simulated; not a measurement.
{"formula": "In6S7", "space_group": "P2_1/m", "property": "relaxed structure and ground state", "method": {"name": "r²SCAN", "program": "dft", "in_general": "The crystal is relaxed with density functional theory in a plane-wave PAW code, using r²SCAN, a meta-GGA functional, with spin. DFT starts from a learned potential's guess (PET-MAD or PET-OMat) where that lies near the starting structure, and from the starting structure too where the guess goes far. A few collinear magnetic orders are tried wherever a moment survives, and the relaxation keeps the starting symmetry unless such an order lowers it. All this is at 0 K, for perfectly ordered crystals, without zero-point energy, spin–orbit coupling, a Hubbard U or long-range dispersion forces."}, "values": {"volume_Å3_per_atom": 23.43, "density_g_per_cm3": 4.98, "formation_energy_eV_per_atom": -0.707, "cohesive_energy_eV_per_atom": 3.4, "band_gap_eV": 0.46, "least_direct_gap_eV": 0.46, "magnetic_order": "none"}, "structure": {"cell": {"a": 9.168, "b": 3.906, "c": 17.39, "beta": 101.98}, "sites": [["In", "2e", 0.0239, 0.25, 0.1035], ["In", "2e", 0.0711, 0.25, 0.6238], ["In", "2e", 0.327, 0.25, 0.9689], ["In", "2e", 0.4719, 0.25, 0.7768], ["In", "2e", 0.6442, 0.25, 0.4531], ["In", "2e", 0.8172, 0.25, 0.6875], ["S", "2e", 0.1163, 0.25, 0.8485], ["S", "2e", 0.1671, 0.25, 0.4971], ["S", "2e", 0.2381, 0.25, 0.2286], ["S", "2e", 0.537, 0.25, 0.0894], ["S", "2e", 0.5583, 0.25, 0.5898], ["S", "2e", 0.7511, 0.25, 0.324], ["S", "2e", 0.8313, 0.25, 0.9675]], "relaxed_in": "r²SCAN", "starting_structure": "a measured one from the Crystallography Open Database", "before_relaxation": {"space_group": "P2_1/m", "cell": {"a": 9.09, "b": 3.887, "c": 17.192, "beta": 101.95}, "sites": [["In", "2e", 0.0213, 0.25, 0.1044], ["In", "2e", 0.0662, 0.25, 0.6214], ["In", "2e", 0.3281, 0.25, 0.9682], ["In", "2e", 0.4704, 0.25, 0.7747], ["In", "2e", 0.6447, 0.25, 0.4535], ["In", "2e", 0.8181, 0.25, 0.6889], ["S", "2e", 0.1174, 0.25, 0.8461], ["S", "2e", 0.1654, 0.25, 0.4947], ["S", "2e", 0.2403, 0.25, 0.2283], ["S", "2e", 0.5359, 0.25, 0.0895], ["S", "2e", 0.5562, 0.25, 0.5906], ["S", "2e", 0.7563, 0.25, 0.3257], ["S", "2e", 0.8311, 0.25, 0.9675]]}}, "measured": ["Measured at an unlisted temperature: a = 9.090 Å, b = 3.887 Å, c = 17.192 Å and β = 101.95° (Hogg and Duffin, Acta Crystallographica 23, 111, 1967; COD 2310405). The relaxed volume is 2.5% larger. In the measured cell, the relaxed fractional coordinates put every atom within 0.06 Å of its measured place."], "notes_on_the_results": {"notes": ["Relaxed In₆S₇: space group P2_1/m, 26 atoms in the primitive cell, 23.43 Å³ per atom, 4.98 g/cm³", "Neighbours: In1, In3 and In5 have 6 S at 2.53 to 2.80 Å [InS₆ octahedron, uneven bonds, angles 84 to 99°]. In2 has 5 S (1 at 2.54, 2 at 2.58 and 2 at 3.33 Å) and 1 In at 2.78 Å [1 more S at 3.84 Å]. In4 has 7 S at 3.05 to 3.50 Å [1 more S at 3.72 Å]. In6 has 3 S (2 at 2.55 and 1 at 2.62 Å) and 1 In at 2.78 Å [InS₃, with angles of 96 and 100°]. S1 has 3 In (1 at 2.54 and 2 at 2.57 Å). S2 and S3 have 5 In (3 at 2.54 to 2.63 and 2 at 3.32 to 3.33 Å). S4 and S6 have 5 In (3 at 2.53 to 2.63 and 2 at 3.05 to 3.10 Å). S5 has 5 In (4 at 2.62 to 2.69 and 1 at 3.50 Å). S7 has 5 In (1 at 2.64, 2 at 2.79 and 2 at 2.80 Å).", "Formation energy: −0.707 eV per atom, from tetragonal In (space group I4/mmm) and orthorhombic S₈ (space group Fddd).", "Magnetism: no moments survive from a start with parallel spins.", "Band gap (r²SCAN): 0.46 eV, direct, at the zone-boundary point k = (0, 0, 0.5). Here k is in the reciprocal axes of the conventional cell."]}, "run_times": {"this_calculation": ["The learned potential PET-MAD, first guess at the structure, which DFT may not use (26 atoms): 12 s on 4 vCPUs (Intel Xeon).", "r²SCAN single point (26 atoms, 16 k-points, spin-polarised): 10 s on 16 vCPUs (AMD EPYC).", "r²SCAN relaxation, 2 runs (26 atoms): 17 s (72 k-points, 2 steps) and 21 s (36 k-points, 8 steps) on 16 vCPUs (AMD EPYC).", "r²SCAN single point with band energies, 2 runs (26 atoms, 48 k-points): 13 s (bands at 18 k-points) and 25 s (bands at 81 k-points) on 16 vCPUs (AMD EPYC).", "Together these used 24 vCPU-minutes."]}}